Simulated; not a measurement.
{"formula": "C6H3O2NCl2", "space_group": "P-1", "property": "spin–orbit splittings at the band edges", "method": {"name": "r²SCAN with spin–orbit coupling", "program": "dft", "known_error": "In our tests on 11 semiconductors with no atom heavier than tellurium, r²SCAN's split-off energies were typically 5% under the measured ones (in Carrier and Wei, arXiv:cond-mat/0403409), while its gaps are usually too narrow, and its spin splittings have had only one test against measurement (Sakano et al., arXiv:1205.3005)."}, "notes": ["The bands, and so the gap, were made self-consistent with spin–orbit coupling, with no atom moved.", "The crystal has an inversion, which with time reversal keeps every level twofold, so no band's spins are split.", "Coordinates of k are in the reciprocal axes of the conventional cell.", "The remaining notes are on the crystal's structure and ground state.", "Another structure of this formula may hold other molecules, as an isomer does, and then isn't a form of the same compound.", "In a crystal of molecules, the gap in r²SCAN+rVV10 was typically 35 to 45% narrower than by G₀W₀ in our tests."], "values": {"r²SCAN_gap_without_the_coupling_eV": 2.4, "r²SCAN_gap_with_the_coupling_eV": 2.4, "valence_top_at": "zone-boundary point k = (0, 0.5, 0)", "conduction_bottom_at": "near k = (0.46, 0.37, 0.42)", "valence_spin_splitting_meV": 0, "valence_spin_splitting_coefficient_α_eV_Å": 0, "conduction_spin_splitting_meV": 0, "conduction_spin_splitting_coefficient_α_eV_Å": 0}, "structure": {"cell": {"a": 7.087, "b": 7.193, "c": 8.155, "alpha": 71.31, "beta": 70.85, "gamma": 64.14}, "sites": [["C", "2i", 0.061, 0.2397, 0.1057], ["C", "2i", 0.0948, 0.7313, 0.1282], ["C", "2i", 0.102, 0.2503, 0.7536], ["C", "2i", 0.114, 0.734, 0.9534], ["C", "2i", 0.2563, 0.2206, 0.9859], ["C", "2i", 0.28, 0.2277, 0.8078], ["H", "2i", 0.0455, 0.2333, 0.2439], ["H", "2i", 0.2287, 0.7136, 0.1757], ["H", "2i", 0.3931, 0.2007, 0.0308], ["O", "2i", 0.0035, 0.1697, 0.5517], ["O", "2i", 0.2236, 0.3357, 0.4498], ["N", "2i", 0.1119, 0.2513, 0.5717], ["Cl", "2i", 0.3592, 0.7052, 0.8054], ["Cl", "2i", 0.4706, 0.8074, 0.3305]], "relaxed_in": "r²SCAN+rVV10", "starting_structure": "a measured one from the Crystallography Open Database"}, "ground_state": {"method": "r²SCAN+rVV10", "program": "dft", "energy_above_hull_meV_per_atom": 467, "magnetic_order": "none"}, "notes_on_the_results": {"notes": ["Without the coupling, neither edge is a threefold level that lies clear of the other bands, so no split-off energy is given.", "The remaining notes are on the crystal's structure and ground state.", "Another structure of this formula, a measured one (COD 4512760) in space group C2/c, lies 220 meV per atom below the crystal."]}, "run_times": {"this_property": ["r²SCAN single point, 2 runs (28 atoms): 5 s (36 k-points) and 17 s (144 k-points) on 16 vCPUs (Intel Xeon).", "r²SCAN single point with band energies, 3 runs (28 atoms, 36 k-points): from 11 s (bands at 30 k-points) to 19 s (bands at 131 k-points) on 16 vCPUs (Intel Xeon), summing to 42 s.", "r²SCAN+SOC single point with band energies (28 atoms, 36 k-points, with a search for the band edges over many further k-points): 17 s on 16 vCPUs (Intel Xeon).", "Together these used 22 vCPU-minutes."]}}